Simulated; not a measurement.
{"formula": "Zr8ON2", "space_group": "C2/m", "property": "vacancy", "of": {"defect": "O vacancy", "charge": 0}, "method": {"name": "r²SCAN supercell, relaxed in a fixed cell", "program": "dft", "known_error": "In 25 pure metals the vacancy's energy was 0.3 eV from the measured one on average and up to 1.1 eV off, and O's in twelve oxides 0.8 eV and up to 1.9; no alloy or metallic compound was checked, and of magnetic compounds only two oxides, whose O vacancies were 0.3 and 0.9 eV too high."}, "notes": ["It is in a supercell of 66 atoms that repeats every 9.8 Å.", "In the compound the chemical potential of O is at most its element's, and wherever it is lower, the vacancy costs less by as much."], "values": {"formation_energy_with_its_atom_put_in_its_element_eV": 6.53, "the_same_with_no_atom_moved_eV": 6.56, "element_as": "O₂ molecules", "change_of_net_moment_muB": 0.0}, "structure": {"cell": {"a": 10.286, "b": 7.688, "c": 4.88, "beta": 91.27}, "sites": [["Zr", "4i", 0.1741, 0, 0.7341], ["Zr", "4i", 0.3904, 0, 0.2469], ["Zr", "8j", 0.1058, 0.2143, 0.2387], ["O", "2a", 0, 0, 0], ["N", "4i", 0.3858, 0, 0.7399]], "relaxed_in": "r²SCAN", "starting_structure": "a calculated one from the Alexandria database"}, "ground_state": {"method": "r²SCAN", "program": "dft", "energy_above_hull_meV_per_atom": 10, "magnetic_order": "none"}, "notes_on_the_results": {"notes": ["Relaxing moves the nearest atoms: 6 Zr by 0.01 Å outwards on average.", "A learned potential (PET-OMat) gave DFT its first guess, and found no other low minimum by pushing the atoms around this vacancy."]}, "run_times": {"this_property": ["The learned potential PET-OMat, relaxations of a supercell with a vacancy (65 atoms, 1 defect position): 28 s on 16 vCPUs (AMD EPYC).", "r²SCAN relaxation in a fixed cell, 2 runs (16 k-points): 30 s (66 atoms, 4 steps) and 39 s (65 atoms, 5 steps) on 16 vCPUs (AMD EPYC).", "r²SCAN single point, 4 runs (65 atoms): from 22 s (16 k-points) to 1.9 min (128 k-points) on 16 vCPUs (AMD EPYC), summing to 4.2 min.", "r²SCAN single point, 2 runs (11 atoms): 7 s (96 k-points) and 39 s (768 k-points) on 4 vCPUs.", "Together these used 96 vCPU-minutes.", "Its runs, timed or not, include those on the perfect crystal, but not any shared ones behind its element's energy."]}}